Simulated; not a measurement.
{"formula": "V6CrNi", "space_group": "Cmmm", "property": "relaxed structure and formation energy", "method": {"name": "r²SCAN", "program": "dft", "known_error": "On magnetic metals in our tests, it missed measured formation enthalpies by 0.08 eV per atom and volumes by 2% on average. Its competing phases and elements may have used any of our builds. Put on one zero, their energies agreed within 0.13 meV per atom in nine of ten, but about one magnetic run in fifty ended in another state."}, "notes": ["A learned potential took the relaxation's first steps, and DFT finished it. No distortion of lower symmetry was looked for, except any that an order of spins or orbitals brings, so the crystal may be unstable against one.", "The hull is built from a list of measured and predicted phases of these elements, in the same method. Most of those were relaxed by a learned potential and then loosely by DFT, which in a few left the potential's cell as it was.", "In our tests the cohesive energies of 22 transition metals missed by 0.4 eV per atom on average, and a compound carries its elements' errors in proportion.", "The states at the Fermi level are averaged over about 0.1 eV.", "A label such as V1 counts that element's sites, in the structure's order.", "The formation energy is relative to bcc V, antiferromagnetic bcc Cr and ferromagnetic fcc Ni.", "Our list of phases has no other structure of this formula, so none was compared.", "r²SCAN puts the magnetic metals Cr, Fe and Co too low in energy beside many of their compounds, so one that has been made can seem unstable, most of all where that element is among its competing phases. In our tests, the formation energies of CoSb, Co₂P, Zr₂Co, HfCo₂, FeGe, FeSi and Cr₃Si lay about 0.1 to 0.2 eV per atom above measured ones, but those of Pt's alloys with Cr or Fe (CrPt₃, FePt, FePt₃ and Fe₃Pt) lay about as far below."], "caution": "Some of these results are doubtful; see the notes after them.", "values": {"formation_energy_eV_per_atom": -0.036, "energy_above_hull_meV_per_atom": 49, "cohesive_energy_eV_per_atom": 4.56, "band_gap_eV": 0.0, "states_at_fermi_level_per_eV_per_atom": 0.89, "unenhanced_sommerfeld_coefficient_mJ_per_K2_per_mol_of_atoms": 2.09, "density_g_per_cm3": 6.89, "volume_Å3_per_atom": 12.54, "magnetic_order": "ferromagnetic", "kind_of_order_is_decided_in_this_method": false, "net_moment_μB_per_formula_unit": 0.33, "dimensions_of_bonding": 3, "is_polar": false, "nearest_neighbours_Å": {"V–Cr": 2.46, "V–V": 2.5, "V–Ni": 2.55}, "neighbours": {"V1": "10 V (4 at 2.50 and 6 at 2.93 Å), 2 Cr at 2.57 Å and 2 Ni at 2.57 Å", "V2": "2 Cr at 2.46 Å, 10 V at 2.54 to 3.09 Å and 2 Ni at 2.55 Å", "V3": "10 V (8 at 2.50 to 2.59 and 2 at 2.93 Å), 2 Ni at 2.91 Å and 2 Cr at 2.94 Å", "Cr": "12 V (4 at 2.46, 4 at 2.57 and 4 at 2.94 Å) and 2 Ni at 2.93 Å", "Ni": "12 V (4 at 2.55, 4 at 2.57 and 4 at 2.91 Å) and 2 Cr at 2.93 Å"}, "lowest_mixture_of_other_formulas": [{"formula": "V3Ni", "space_group": "Pm-3n", "share_of_atoms": 0.5, "formation_energy_eV_per_atom": -0.17, "structure_is_from": "the Materials Project"}, {"formula": "V", "share_of_atoms": 0.375}, {"formula": "Cr", "share_of_atoms": 0.125}], "energy_above_that_mixture_meV_per_atom": 49}, "structure": {"cell": {"a": 5.859, "b": 8.431, "c": 4.063}, "sites": [["V", "4e", 0.25, 0.25, 0], ["V", "4h", 0.2364, 0, 0.5], ["V", "4j", 0, 0.2529, 0.5], ["Cr", "2a", 0, 0, 0], ["Ni", "2b", 0.5, 0, 0]], "relaxed_in": "r²SCAN", "before_relaxation": {"source": "a calculated one from the Alexandria database", "space_group": "Cmmm", "cell": {"a": 5.9, "b": 8.437, "c": 4.109}, "sites": [["V", "4e", 0.25, 0.25, 0], ["V", "4h", 0.2362, 0, 0.5], ["V", "4j", 0, 0.2531, 0.5], ["Cr", "2a", 0, 0, 0], ["Ni", "2b", 0.5, 0, 0]]}}, "repeats": [{"of": "relaxation and ground state", "report": ["It gave no result. It was stopped before it finished."], "run_times": {"this_calculation": ["The learned potential PET-OMat, finite-difference Hessian to precondition DFT's relaxation (8 atoms): 10 s on 4 vCPUs (AMD EPYC)."]}}], "notes_on_the_results": {"notes": ["Another state ties with parallel spins, which are shown by convention.", "The magnetic order is undecided, since the lowest states are too close to rank with confidence. DFT often gives a metal weak moments that the real one lacks, so this one's may not be real."]}, "run_times": {"relaxation_and_ground_state": ["The learned potential PET-OMat, first guess at the structure, which DFT may not use (8 atoms): 12 s on 4 vCPUs (AMD EPYC).", "r²SCAN single point, 20 runs (8 atoms): from 11 s (420 k-points, light settings) to 42 s (420 k-points, spin-polarised, light settings) on 4 vCPUs (AMD EPYC), summing to 8.3 min.", "r²SCAN single point, 6 runs (spin-polarised): from 13 s (8 atoms, 864 k-points) to 45 s (16 atoms, 240 k-points, light settings) on 16 vCPUs (AMD EPYC), summing to 2.4 min.", "r²SCAN relaxation, 4 runs (8 atoms): from 16 s (864 k-points, 6 steps) to 33 s (336 k-points, spin-polarised, 13 steps) on 16 vCPUs (AMD EPYC), summing to 95 s.", "r²SCAN single point (8 atoms, 420 k-points, spin-polarised, light settings): 98 s on 16 vCPUs (AMD EPYC).", "r²SCAN single point with band energies (8 atoms, 864 k-points, bands at 346 k-points, spin-polarised): 20 s on 16 vCPUs (AMD EPYC).", "Together these used 2.1 vCPU-hours."]}}